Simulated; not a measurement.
{"film": "amorphous In–Ga–Zn oxide (In:Ga:Zn = 3:1:1)", "defect": "one added H", "method": "Plane-wave PAW DFT in VASP 6.6.1, with the potentials In_d, Ga_d_GW, Zn, O and H, at 450 eV, in a periodic amorphous cell of about 72 metal atoms, made self-consistent at the one k-point (¼, ¼, ¼). Each run begins with a rough one in PBEsol, which in a charged cell gives a BRMIX warning, as it starts from neutral atoms. Every run is a single point at a structure that r²SCAN relaxed in our DFT code, in a cell that a learned potential had quenched. A defect's structure is a minimum from a search about one site. It needn't be the lowest there, nor its charge the stable one. The cell has one defect for about 100 O, and a uniform background cancels any charge. Its O are matched to the perfect film's by the least movement, which also names any vacant site, and a distance from the defect is from the nearest of that site and its H. The O K edge is the absorption of X-rays by one O's 1s electron, in the dipole approximation, as the mean of three polarisations. The cell is made self-consistent, without spin, with a whole 1s electron or half of one taken from that O and from the cell, in the meta-GGA r²SCAN or LAK. With that density held, the empty levels are found at four special k-points. A line's energy is its level, plus the cost in total energy of the whole hole in the same functional, plus one constant for each method, which puts crystalline ZnO's highest peak at 537.6 eV, the median of seven published spectra, which span 1.1 eV. Lines are Gaussians, 1 eV wide at half height, and there are no vibrations or excitations of a second electron. Everything is for 528 to 548 eV. The edge is where the cross-section first reaches 0.25 Mb, the mean energy is weighted by it, and a peak is a maximum that stands out by 3% of the highest. An initial-state shift is the depth of r²SCAN's 1s level with no hole, less the mean in the perfect cell. For that, the levels of the half of the atoms that lie furthest from the defect are aligned with the perfect cell's. The O is the hydroxyl's, or at a vacancy the one within 4 Å whose level the vacancy changes most, up or down. It's compared with the O at the same site of the perfect film. A film's spectrum would be the mean over all its O. The initial-state shifts aren't corrected for the charged defect's periodic images or background. In, Ga and Zn count as bonded to O within 2.65, 2.35 and 2.5 Å, and to H within 2.45, 2.2 and 2.25, and H to O within 1.3.", "film's_making": "The film is modelled by 8 cubic, periodic and stoichiometric cells of 168 atoms, with no surface and no hydrogen of their own. A learned potential cooled each from a melt, at 10 K/ps from 1,900 to 700 K, at no pressure. r²SCAN relaxed the cells to zero pressure, though a cube keeps a shear stress of about 1 GPa, and aged them: it put a vacancy (neutral, and +2) or a proton at each O, or a hydride beside each metal atom, relaxed, undid that and relaxed again, and kept any form that was over 0.04 eV lower with no O–O or metal–metal bond. A wider search can still find lower ones. A sputtered or ALD film isn't made so, and its structure may differ.", "known_errors": "At three sites in r²SCAN with a whole hole, a 3×3×3 mesh in place of the four k-points changed the cross-section by 1% on average, and moved the edge and peaks by at most 0.1 eV, though a faint peak can come or go. No larger cell was tried, and no second code has repeated a spectrum.", "lab_check": "Six measured peaks of crystalline β-Ga₂O₃, In₂O₃ and Mg(OH)₂ were compared with our nearest ones. On the scale that we had fixed beforehand, from the highest peaks of ZnO and MgO, r²SCAN's with a whole hole were 1.0 eV off on average, or 30% of the peaks' spacing, which misses our bar of 15%. That matched different peaks of MgO, so after seeing the spectra we set the scale here on ZnO alone. On it the miss is 0.5 eV (15%) with a whole hole in either functional, which is no fresh test. Half a hole does as well on the oxides, but gives no separate first peak in the hydroxide. The heights weren't checked, and we found no measured spectrum of a film like these or of a defect.", "series": "O K edges: added H atoms in amorphous In–Ga–Zn oxide (In:Ga:Zn = 3:1:1)", "cell": {"name": "cell 2, site 160", "atoms_with_no_defect": "In42 Ga14 Zn14 O98", "side_Å": 12.91, "film's_density_g/cm³": 6.27}, "charge": "+1", "hydrogen_is": "a hydroxyl", "atoms_within_4_Å_of_the_defect_or_described_below,_by_their_numbers_in_this_cell,_xyz_in_Å": "H 168: 0.00 0.00 0.00; O 113: -0.46 0.34 0.78; O 160: -0.98 1.17 -1.81; O 145: 1.98 1.19 -0.54; In 28: 1.00 1.60 1.71; In 2: -2.03 1.92 -0.19; In 26: -1.88 -1.09 1.98; O 137: 0.31 -1.73 -2.50; In 14: 0.92 1.72 -2.39; In 31: -1.43 -0.70 -2.69; O 82: -3.22 0.50 0.79; O 121: 1.23 -0.08 3.16; O 124: -2.72 -2.25 0.47; Ga 55: 3.51 0.26 -1.03; O 83: -1.71 0.48 3.33; O 92: -1.48 3.21 1.36; O 104: 3.27 -1.43 -1.66; In 23: 1.58 -2.23 2.88; O 86: -0.56 -2.15 3.31", "O": "atom 113", "is": "a hydroxyl's O", "neighbours_(and_how_many_O_each_metal_has)": "In at 2.14 Å (6 O), In at 2.34 Å (6 O), In at 2.43 Å (5 O); H at 0.969 Å", "from_the_defect_Å": 0.97, "in_the_perfect_film": "In at 2.06 Å (6 O), In at 2.15 Å (5 O), In at 2.19 Å (5 O)", "moved_from_there_Å": 0.14, "initial-state_shift_in_r²SCAN_eV": 1.19, "of_which_the_change_from_the_perfect_film_eV": 1.64, "absorption_in_the_perfect_film": {"cross-section_in_Mb_at_every_0.5_eV_from_528_eV": {"r²SCAN, whole hole": "0.00 0.00 0.00 0.01 0.03 0.13 0.36 0.76 1.06 1.05 0.77 0.49 0.36 0.35 0.40 0.42 0.43 0.50 0.57 0.64 0.76 0.84 0.80 0.69 0.58 0.48 0.43 0.46 0.49 0.47 0.42 0.38 0.36 0.37 0.39 0.36 0.35 0.35 0.35 0.37 0.37", "r²SCAN, half a hole": "0.00 0.00 0.01 0.03 0.08 0.19 0.38 0.67 1.05 1.26 1.05 0.67 0.47 0.46 0.47 0.44 0.47 0.54 0.59 0.69 0.86 0.99 0.97 0.85 0.69 0.58 0.57 0.60 0.60 0.56 0.51 0.47 0.46 0.46 0.43 0.41 0.39 0.39 0.43 0.43 0.41", "LAK, whole hole": "0.00 0.00 0.00 0.01 0.04 0.17 0.47 0.83 1.01 0.96 0.69 0.46 0.36 0.36 0.39 0.40 0.42 0.49 0.55 0.62 0.75 0.82 0.76 0.66 0.56 0.46 0.42 0.45 0.47 0.46 0.41 0.36 0.35 0.38 0.39 0.36 0.36 0.35 0.34 0.36 0.35"}, "peaks_in_eV_(and_Mb)": {"r²SCAN, whole hole": "532.2 (1.10), 538.5 (0.84), 542.0 (0.49)", "r²SCAN, half a hole": "532.5 (1.26), 538.6 (1.00)", "LAK, whole hole": "532.1 (1.02), 538.5 (0.82), 542.1 (0.47), 544.9 (0.39)"}, "edge_eV": {"r²SCAN, whole hole": 530.81, "r²SCAN, half a hole": 530.69, "LAK, whole hole": 530.67}, "mean_energy_eV": {"r²SCAN, whole hole": 538.33, "r²SCAN, half a hole": 538.39, "LAK, whole hole": 538.28}}, "absorption_with_the_defect": {"cross-section_in_Mb_at_every_0.5_eV_from_528_eV": {"r²SCAN, whole hole": "0.00 0.00 0.00 0.00 0.00 0.00 0.00 0.00 0.02 0.07 0.19 0.49 0.92 1.16 1.28 1.34 1.13 0.76 0.54 0.51 0.52 0.58 0.66 0.66 0.69 0.74 0.77 0.67 0.58 0.56 0.52 0.46 0.44 0.40 0.36 0.35 0.36 0.39 0.46 0.50 0.45", "r²SCAN, half a hole": "0.00 0.00 0.00 0.00 0.00 0.00 0.00 0.01 0.04 0.09 0.21 0.45 0.73 0.91 0.89 0.86 0.89 0.90 0.78 0.71 0.69 0.75 0.79 0.79 0.83 0.95 0.94 0.83 0.78 0.70 0.63 0.61 0.56 0.47 0.43 0.41 0.42 0.48 0.56 0.55 0.50", "LAK, whole hole": "0.00 0.00 0.00 0.00 0.00 0.00 0.00 0.00 0.03 0.08 0.21 0.54 1.03 1.27 1.37 1.29 0.97 0.64 0.48 0.47 0.48 0.54 0.64 0.63 0.66 0.71 0.75 0.68 0.59 0.56 0.52 0.46 0.43 0.40 0.35 0.34 0.36 0.38 0.45 0.49 0.45"}, "peaks_in_eV_(and_Mb)": {"r²SCAN, whole hole": "535.4 (1.34), 540.9 (0.77), 547.4 (0.50)", "r²SCAN, half a hole": "534.6 (0.92), 536.3 (0.91), 540.7 (0.97), 547.2 (0.57)", "LAK, whole hole": "535.1 (1.38), 541.0 (0.75), 547.5 (0.49)"}, "edge_eV": {"r²SCAN, whole hole": 533.15, "r²SCAN, half a hole": 533.1, "LAK, whole hole": 533.1}, "mean_energy_eV": {"r²SCAN, whole hole": 539.29, "r²SCAN, half a hole": 539.85, "LAK, whole hole": 539.22}}, "change_from_the_perfect_film_eV": {"edge": {"r²SCAN, whole hole": 2.33, "r²SCAN, half a hole": 2.41, "LAK, whole hole": 2.43}, "mean energy": {"r²SCAN, whole hole": 0.96, "r²SCAN, half a hole": 1.47, "LAK, whole hole": 0.94}}, "run_times": ["r²SCAN ground state, with core levels and field gradients, in VASP, 2 runs (168 to 169 atoms): 664 to 711 s each on 16 vCPUs (AMD EPYC).", "r²SCAN single point with a core hole, and its absorption at that density, in VASP, 2 runs (168 to 169 atoms): 1,959 to 2,539 s each on 16 vCPUs (AMD EPYC).", "r²SCAN single point with half a core hole, and its absorption at that density, in VASP, 2 runs (168 to 169 atoms): 2,747 to 2,766 s each on 16 vCPUs (AMD EPYC).", "LAK single point with a core hole, and its absorption at that density, in VASP, 2 runs (168 to 169 atoms): 2,177 to 2,233 s each on 16 vCPUs (AMD EPYC).", "LAK ground state, with core levels and field gradients, in VASP, 2 runs (168 to 169 atoms): 1,194 to 1,365 s each on 16 vCPUs (AMD EPYC, Intel Xeon)."]}